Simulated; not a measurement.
{"formula": "Ca3AgIn2", "space_group": "Cmmm", "property": "orbital make-up of the electronic states", "method": {"name": "r²SCAN, with Löwdin's projections of the states", "program": "our DFT code", "known_error": "In our tests on 61 crystals, our DFT code and VASP agreed within 0.05 eV on a centre and 1 point on a share nine times in ten, but another choice of orbitals often changes a share by 10 to 60% of itself, and typically moves a centre by 0.1 eV, or by 0.3 for an early metal's d and 0.7 for a metal's p."}, "notes": ["Our DFT code projects the states on free atoms' orbitals, made orthogonal by Löwdin's method, and our own script averages over energy, so counts and shares are approximate.", "A shell's centre is the mean energy of the middle 80% of its filled states, over all its element's atoms, and its marks are the means around their 10% and 90% points. Its count includes its share of the bonds, so a formally empty shell has one too.", "Energies are from the Fermi level, and states are counted down to −12 eV, or −17 for In 5s and In 5p. A shell may have gaps between its marks, so its centre is a mean and needn't be a level. Weight in a distant band can pull a mark far out, and the centre too.", "Densities of states are of both spins, and are converged to about 5%, except beside narrow peaks and in dips. Those at the Fermi level are averaged over about 0.1 eV, so beside a steep edge they take in its tail.", "The rest of the states lies in shells that aren't named, such as most elements' outer s, or in no orbital, as between the atoms. Most metals' empty p shells aren't projected on, so their neighbours' counts and shares take in part of that weight.", "The empty d shell of Ca is projected on for the shares, and not for the counts.", "The d shell of Ca is wide enough to take in part of the neighbours' states, so its weight at the Fermi level can be too high.", "These states are calculated without spin–orbit coupling, which would split In 5p."], "values": {"filled_shells": {"Ag 4d": {"electrons_per_atom": 9.9, "centre_eV": -4.86, "lower_mark_eV": -5.0, "upper_mark_eV": -4.6}, "In 5s": {"electrons_per_atom": 1.6, "centre_eV": -5.27, "lower_mark_eV": -6.8, "upper_mark_eV": -2.2}, "In 5p": {"electrons_per_atom": 2.9, "centre_eV": -1.59, "lower_mark_eV": -4.4, "upper_mark_eV": -0.4}}, "states_at_the_fermi_level_per_eV_per_atom": 0.52, "mean_states_per_eV_per_atom_in_ranges_from_the_fermi_level": {"−1.5 to 0 eV": 0.54, "−0.3 to 0 eV": 0.5, "0 to 0.3 eV": 0.5, "0 to 1.5 eV": 0.48}, "shares_at_the_fermi_level_percent": {"Ca 3d": 41, "In 5p": 36, "In 5s": 3, "Ag 4d": 1, "the rest": 20}, "states_at_the_fermi_level_per_eV_per_atom_of_its_element": {"Ca 3d": 0.42, "Ag 4d": 0.026, "In 5s": 0.045, "In 5p": 0.56}}, "structure": {"cell": {"a": 5.341, "b": 16.046, "c": 3.803}, "sites": [["Ca", "2a", 0, 0, 0], ["Ca", "4i", 0, 0.3419, 0], ["Ag", "2c", 0.5, 0, 0.5], ["In", "4j", 0, 0.1737, 0.5]], "relaxed_in": "r²SCAN", "starting_structure": "a calculated one from the Alexandria database"}, "ground_state": {"method": "r²SCAN", "program": "our DFT code", "energy_above_hull_meV_per_atom": 15, "magnetic_order": "none"}, "notes_on_the_results": {"notes": ["Within 1.5 eV of the Fermi level the density of states, per eV and atom and averaged over about 0.1 eV, is highest (0.75) at −1.10 eV. Within 1.5 eV of the Fermi level it is lowest (0.41) at +0.95 eV."]}, "run_times": {"this_property": ["Our DFT code, r²SCAN single point with density of states, 2 runs (6 atoms, 441 k-points, 2,873-point k-mesh for the density of states): 20 to 21 s each on 16 vCPUs (AMD EPYC).", "Of these, the runs added for the analysis of the shells (methods run: r²SCAN) used 5.3 vCPU-minutes.", "Of these, the runs added for the analysis of the Fermi level (methods run: r²SCAN) used 5.6 vCPU-minutes.", "A calculation may also rest on runs that weren't added for it."]}}